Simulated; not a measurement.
{"formula": "CaAl2O4", "space_group": "P2_1/c", "property": "Raman spectrum", "method": {"name": "harmonic modes at Γ, from force constants, Born charges and Raman tensors by perturbation theory in r²SCAN, with Placzek's formula for a powder's areas at 532 nm and 300 K, off resonance", "program": "The DFT code, with our own scripts for the modes, their symmetries and their areas", "known_error": "In our tests on 40 insulators, half of 110 measured Raman lines were met within 1.4%, and nine in ten within 7%; the line of largest area was the one that is measured strongest in 8 of 10 crystals (whose spectra we took from memory), and no efficiency was set against a measured one."}, "notes": ["Strongest means of largest area. Widths aren't calculated, and a narrow line may stand taller.", "Only a few kinds of bond are examined in naming a mode's motion, so it may also stretch others.", "The remaining notes are on the crystal's structure and ground state.", "The measured crystal that matches it was made under high pressure, and may be only metastable at normal pressure.", "A real form can lie above another if it is made at high pressure or temperature. DFT can also misrank two forms, as r²SCAN puts rutile above anatase, and hcp Co above bcc.", "The gap in r²SCAN is typically 20 to 30% too narrow, by our tests."], "caution": "The crystal's structure or ground state is in some doubt; see the notes after the results.", "structure": {"cell": {"a": 7.937, "b": 8.604, "c": 10.274, "beta": 94.99}, "sites": [["Ca", "4e", 0.0008, 0.2141, 0.128], ["Ca", "4e", 0.4653, 0.2413, 0.1461], ["Al", "4e", 0.1787, 0.5559, 0.1388], ["Al", "4e", 0.2255, 0.0591, 0.3682], ["Al", "4e", 0.2934, 0.6081, 0.6162], ["Al", "4e", 0.304, 0.0976, 0.8901], ["O", "4e", 0.0212, 0.5156, 0.8301], ["O", "4e", 0.151, 0.7424, 0.0726], ["O", "4e", 0.2147, 0.0654, 0.0393], ["O", "4e", 0.23, 0.2442, 0.2921], ["O", "4e", 0.2712, 0.0777, 0.5376], ["O", "4e", 0.2844, 0.5752, 0.2974], ["O", "4e", 0.3495, 0.5665, 0.7824], ["O", "4e", 0.4886, 0.6578, 0.5612]], "relaxed_in": "r²SCAN", "starting_structure": "a measured one from the Crystallography Open Database"}, "values": {"lines_allowed_by_symmetry": 84, "strongest_line_cm-1": 520, "strongest_line_percent_of_area": 38, "strongest_line_efficiency_1e-9_per_cm_per_sr": 29, "total_efficiency_1e-9_per_cm_per_sr": 77, "lines": [{"frequency_cm-1": 88, "symmetry": "Bg", "area_percent_of_strongest": 6, "kinetic_energy_and_motion": "O 47%, Ca 45%"}, {"frequency_cm-1": 90, "symmetry": "Ag", "area_percent_of_strongest": 9, "kinetic_energy_and_motion": "Ca 44%, O 44%"}, {"frequency_cm-1": 95, "symmetry": "Bg", "area_percent_of_strongest": 2, "kinetic_energy_and_motion": "O 61%, Al 20%, Ca 19%"}, {"frequency_cm-1": 107, "symmetry": "Bg", "area_percent_of_strongest": 1, "kinetic_energy_and_motion": "O 49%, Al 26%, Ca 25%"}, {"frequency_cm-1": 115, "symmetry": "Ag", "area_percent_of_strongest": 5, "kinetic_energy_and_motion": "O 62%, Al 24%"}, {"frequency_cm-1": 121, "symmetry": "Ag", "area_percent_of_strongest": 6, "kinetic_energy_and_motion": "Ca 59%, O 25%, Al 16%"}, {"frequency_cm-1": 125, "symmetry": "Bg", "area_percent_of_strongest": 2, "kinetic_energy_and_motion": "Ca 77%, O 18%"}, {"frequency_cm-1": 138, "symmetry": "Bg", "area_percent_of_strongest": "<1", "kinetic_energy_and_motion": "O 48%, Ca 33%, Al 19%"}, {"frequency_cm-1": 143, "symmetry": "Ag", "area_percent_of_strongest": 14, "kinetic_energy_and_motion": "Ca 61%, O 30%"}, {"frequency_cm-1": 145, "symmetry": "Ag", "area_percent_of_strongest": 5, "kinetic_energy_and_motion": "O 44%, Ca 40%, Al 16%"}, {"frequency_cm-1": 155, "symmetry": "Bg", "area_percent_of_strongest": 2, "kinetic_energy_and_motion": "O 42%, Ca 37%, Al 21%"}, {"frequency_cm-1": 164, "symmetry": "Ag", "area_percent_of_strongest": 1, "kinetic_energy_and_motion": "O 49%, Ca 35%, Al 17%"}, {"frequency_cm-1": 166, "symmetry": "Ag", "area_percent_of_strongest": 7, "kinetic_energy_and_motion": "O 55%, Al 25%, Ca 19%"}, {"frequency_cm-1": 167, "symmetry": "Bg", "area_percent_of_strongest": 3, "kinetic_energy_and_motion": "Ca 39%, O 38%, Al 23%"}, {"frequency_cm-1": 175, "symmetry": "Bg", "area_percent_of_strongest": 4, "kinetic_energy_and_motion": "O 48%, Ca 34%, Al 18%"}, {"frequency_cm-1": 181, "symmetry": "Ag", "area_percent_of_strongest": "<1", "kinetic_energy_and_motion": "Ca 62%, O 26%"}, {"frequency_cm-1": 190, "symmetry": "Bg", "area_percent_of_strongest": "<1", "kinetic_energy_and_motion": "O 39%, Al 32%, Ca 30%"}, {"frequency_cm-1": 191, "symmetry": "Ag", "area_percent_of_strongest": 4, "kinetic_energy_and_motion": "Ca 45%, Al 30%, O 24%"}, {"frequency_cm-1": 205, "symmetry": "Bg", "area_percent_of_strongest": 3, "kinetic_energy_and_motion": "Ca 42%, O 38%, Al 20%"}, {"frequency_cm-1": 206, "symmetry": "Ag", "area_percent_of_strongest": 1, "kinetic_energy_and_motion": "Ca 50%, O 33%, Al 17%"}, {"frequency_cm-1": 216, "symmetry": "Ag", "area_percent_of_strongest": 2, "kinetic_energy_and_motion": "O 49%, Al 27%, Ca 24%"}, {"frequency_cm-1": 219, "symmetry": "Ag", "area_percent_of_strongest": 5, "kinetic_energy_and_motion": "O 50%, Al 28%, Ca 22%"}, {"frequency_cm-1": 225, "symmetry": "Bg", "area_percent_of_strongest": 2, "kinetic_energy_and_motion": "O 42%, Ca 35%, Al 23%"}, {"frequency_cm-1": 230, "symmetry": "Ag", "area_percent_of_strongest": 1, "kinetic_energy_and_motion": "O 46%, Al 29%, Ca 25%"}, {"frequency_cm-1": 251, "symmetry": "Bg", "area_percent_of_strongest": "<1", "kinetic_energy_and_motion": "O 56%, Ca 32%"}, {"frequency_cm-1": 258, "symmetry": "Bg", "area_percent_of_strongest": "<1", "kinetic_energy_and_motion": "O 61%, Al 25%"}, {"frequency_cm-1": 267, "symmetry": "Ag", "area_percent_of_strongest": "<1", "kinetic_energy_and_motion": "O 54%, Al 31%, Ca 15%"}, {"frequency_cm-1": 272, "symmetry": "Ag", "area_percent_of_strongest": 5, "kinetic_energy_and_motion": "O 70%, Al 22%"}, {"frequency_cm-1": 276, "symmetry": "Bg", "area_percent_of_strongest": "<1", "kinetic_energy_and_motion": "Al 50%, O 42%"}, {"frequency_cm-1": 277, "symmetry": "Ag", "area_percent_of_strongest": 4, "kinetic_energy_and_motion": "O 67%, Ca 17%, Al 16%"}, {"frequency_cm-1": 284, "symmetry": "Bg", "area_percent_of_strongest": 1, "kinetic_energy_and_motion": "O 60%, Al 32%"}, {"frequency_cm-1": 290, "symmetry": "Bg", "area_percent_of_strongest": 2, "kinetic_energy_and_motion": "O 58%, Al 29%"}, {"frequency_cm-1": 296, "symmetry": "Ag", "area_percent_of_strongest": 1, "kinetic_energy_and_motion": "O 55%, Al 42%"}, {"frequency_cm-1": 299, "symmetry": "Bg", "area_percent_of_strongest": "<1", "kinetic_energy_and_motion": "O 53%, Ca 27%, Al 20%"}, {"frequency_cm-1": 299, "symmetry": "Ag", "area_percent_of_strongest": "<1", "kinetic_energy_and_motion": "O 56%, Al 38%"}, {"frequency_cm-1": 309, "symmetry": "Bg", "area_percent_of_strongest": "<1", "kinetic_energy_and_motion": "O 45%, Al 31%, Ca 24%"}, {"frequency_cm-1": 313, "symmetry": "Bg", "area_percent_of_strongest": "<1", "kinetic_energy_and_motion": "O 69%, Al 22%"}, {"frequency_cm-1": 322, "symmetry": "Ag", "area_percent_of_strongest": 4, "kinetic_energy_and_motion": "O 72%, Al 17%"}, {"frequency_cm-1": 351, "symmetry": "Bg", "area_percent_of_strongest": "<1", "kinetic_energy_and_motion": "O 63%, Al 28%"}, {"frequency_cm-1": 358, "symmetry": "Ag", "area_percent_of_strongest": 2, "kinetic_energy_and_motion": "O 61%, Al 29%"}, {"frequency_cm-1": 366, "symmetry": "Bg", "area_percent_of_strongest": "<1", "kinetic_energy_and_motion": "O 59%, Al 31%"}, {"frequency_cm-1": 367, "symmetry": "Ag", "area_percent_of_strongest": "<1", "kinetic_energy_and_motion": "O 57%, Al 33%"}, {"frequency_cm-1": 393, "symmetry": "Ag", "area_percent_of_strongest": "<1", "kinetic_energy_and_motion": "O 59%, Al 37%"}, {"frequency_cm-1": 403, "symmetry": "Bg", "area_percent_of_strongest": 2, "kinetic_energy_and_motion": "O 57%, Al 40%"}, {"frequency_cm-1": 431, "symmetry": "Ag", "area_percent_of_strongest": 8, "kinetic_energy_and_motion": "O 57%, Al 40%"}, {"frequency_cm-1": 432, "symmetry": "Bg", "area_percent_of_strongest": "<1", "kinetic_energy_and_motion": "O 64%, Al 28%"}, {"frequency_cm-1": 444, "symmetry": "Ag", "area_percent_of_strongest": 3, "kinetic_energy_and_motion": "O 81%, Al 17%"}, {"frequency_cm-1": 448, "symmetry": "Ag", "area_percent_of_strongest": 2, "kinetic_energy_and_motion": "O 70%, Al 25%"}, {"frequency_cm-1": 457, "symmetry": "Bg", "area_percent_of_strongest": "<1", "kinetic_energy_and_motion": "O 70%, Al 26%"}, {"frequency_cm-1": 465, "symmetry": "Bg", "area_percent_of_strongest": "<1", "kinetic_energy_and_motion": "O 62%, Al 36%"}, {"frequency_cm-1": 471, "symmetry": "Ag", "area_percent_of_strongest": "<1", "kinetic_energy_and_motion": "O 70%, Al 26%"}, {"frequency_cm-1": 479, "symmetry": "Bg", "area_percent_of_strongest": 2, "kinetic_energy_and_motion": "O 73%, Al 21%"}, {"frequency_cm-1": 520, "symmetry": "Ag", "area_percent_of_strongest": 100, "kinetic_energy_and_motion": "O 93%"}, {"frequency_cm-1": 529, "symmetry": "Bg", "area_percent_of_strongest": 1, "kinetic_energy_and_motion": "O 81%, Al 17%"}, {"frequency_cm-1": 542, "symmetry": "Bg", "area_percent_of_strongest": 2, "kinetic_energy_and_motion": "O 77%, Al 22%"}, {"frequency_cm-1": 565, "symmetry": "Ag", "area_percent_of_strongest": 2, "kinetic_energy_and_motion": "O 66%, Al 34%"}, {"frequency_cm-1": 579, "symmetry": "Bg", "area_percent_of_strongest": "<1", "kinetic_energy_and_motion": "O 75%, Al 25%"}, {"frequency_cm-1": 612, "symmetry": "Ag", "area_percent_of_strongest": "<1", "kinetic_energy_and_motion": "O 66%, Al 34%; stretches Al–O"}, {"frequency_cm-1": 628, "symmetry": "Ag", "area_percent_of_strongest": 3, "kinetic_energy_and_motion": "Al 63%, O 37%; stretches Al–O"}, {"frequency_cm-1": 639, "symmetry": "Ag", "area_percent_of_strongest": "<1", "kinetic_energy_and_motion": "O 58%, Al 41%; stretches Al–O"}, {"frequency_cm-1": 658, "symmetry": "Bg", "area_percent_of_strongest": 1, "kinetic_energy_and_motion": "Al 65%, O 34%; stretches Al–O"}, {"frequency_cm-1": 665, "symmetry": "Ag", "area_percent_of_strongest": 2, "kinetic_energy_and_motion": "Al 58%, O 42%; stretches Al–O"}, {"frequency_cm-1": 667, "symmetry": "Bg", "area_percent_of_strongest": "<1", "kinetic_energy_and_motion": "Al 60%, O 40%; stretches Al–O"}, {"frequency_cm-1": 679, "symmetry": "Bg", "area_percent_of_strongest": 2, "kinetic_energy_and_motion": "Al 53%, O 46%; stretches Al–O"}, {"frequency_cm-1": 699, "symmetry": "Ag", "area_percent_of_strongest": 1, "kinetic_energy_and_motion": "Al 64%, O 35%; stretches Al–O"}, {"frequency_cm-1": 711, "symmetry": "Bg", "area_percent_of_strongest": 1, "kinetic_energy_and_motion": "Al 62%, O 37%; stretches Al–O"}, {"frequency_cm-1": 734, "symmetry": "Ag", "area_percent_of_strongest": 2, "kinetic_energy_and_motion": "O 51%, Al 48%; stretches Al–O"}, {"frequency_cm-1": 736, "symmetry": "Bg", "area_percent_of_strongest": "<1", "kinetic_energy_and_motion": "O 56%, Al 44%; stretches Al–O"}, {"frequency_cm-1": 749, "symmetry": "Bg", "area_percent_of_strongest": "<1", "kinetic_energy_and_motion": "O 80%, Al 20%; stretches Al–O"}, {"frequency_cm-1": 756, "symmetry": "Ag", "area_percent_of_strongest": 2, "kinetic_energy_and_motion": "O 66%, Al 34%; stretches Al–O"}, {"frequency_cm-1": 773, "symmetry": "Ag", "area_percent_of_strongest": 2, "kinetic_energy_and_motion": "O 70%, Al 30%; stretches Al–O"}, {"frequency_cm-1": 775, "symmetry": "Bg", "area_percent_of_strongest": 1, "kinetic_energy_and_motion": "O 73%, Al 27%; stretches Al–O"}, {"frequency_cm-1": 788, "symmetry": "Ag", "area_percent_of_strongest": 1, "kinetic_energy_and_motion": "O 71%, Al 28%; stretches Al–O"}, {"frequency_cm-1": 795, "symmetry": "Bg", "area_percent_of_strongest": 3, "kinetic_energy_and_motion": "O 70%, Al 30%; stretches Al–O"}, {"frequency_cm-1": 811, "symmetry": "Ag", "area_percent_of_strongest": "<1", "kinetic_energy_and_motion": "O 71%, Al 29%; stretches Al–O"}, {"frequency_cm-1": 814, "symmetry": "Bg", "area_percent_of_strongest": "<1", "kinetic_energy_and_motion": "O 70%, Al 30%; stretches Al–O"}, {"frequency_cm-1": 823, "symmetry": "Ag", "area_percent_of_strongest": 2, "kinetic_energy_and_motion": "O 70%, Al 30%; stretches Al–O"}, {"frequency_cm-1": 840, "symmetry": "Bg", "area_percent_of_strongest": 2, "kinetic_energy_and_motion": "O 81%, Al 19%; stretches Al–O"}, {"frequency_cm-1": 852, "symmetry": "Ag", "area_percent_of_strongest": "<1", "kinetic_energy_and_motion": "O 79%, Al 21%; stretches Al–O"}, {"frequency_cm-1": 857, "symmetry": "Ag", "area_percent_of_strongest": 1, "kinetic_energy_and_motion": "O 78%, Al 22%; stretches Al–O"}, {"frequency_cm-1": 861, "symmetry": "Bg", "area_percent_of_strongest": 1, "kinetic_energy_and_motion": "O 73%, Al 26%; stretches Al–O"}, {"frequency_cm-1": 864, "symmetry": "Ag", "area_percent_of_strongest": "<1", "kinetic_energy_and_motion": "O 79%, Al 21%; stretches Al–O"}, {"frequency_cm-1": 875, "symmetry": "Bg", "area_percent_of_strongest": "<1", "kinetic_energy_and_motion": "O 73%, Al 26%; stretches Al–O"}, {"frequency_cm-1": 879, "symmetry": "Bg", "area_percent_of_strongest": "<1", "kinetic_energy_and_motion": "O 74%, Al 26%; stretches Al–O"}], "optical_modes_by_where_symmetry_allows_them": {"Raman": "42Ag + 42Bg", "infrared": "41Au + 40Bu"}, "mean_electronic_permittivity": 2.81}, "ground_state": {"method": "r²SCAN", "program": "dft", "energy_above_hull_meV_per_atom": 10, "magnetic_order": "none"}, "notes_on_the_results": {"notes": ["In the vibration at 520 cm⁻¹, with the largest move of an atom taken as 0.1 Å, the first-order changes of length include +0.02 to +0.06 Å for Al–O (1.74 to 1.78 Å long, and changing most at 1.76) and −0.10 to 0.00 Å for Ca–O (2.29 to 2.73 Å long, and changing most at 2.31).", "For the three strongest lines, the sites with at least 15% of the kinetic energy are: O8 (18%) and O1 (15%) in the Ag line at 520 cm⁻¹; Ca1 (44%) and Ca2 (17%) in the Ag line at 143 cm⁻¹; Ca1 (42%) and O1 (16%) in the Ag line at 90 cm⁻¹. An element's sites are numbered in the structure's order.", "A separate calculation of its harmonic spectrum, by frozen waves, found no imaginary mode at its own wavevectors.", "The remaining notes are on the crystal's structure and ground state.", "The crystal lies 10 meV per atom above another structure of this formula, one from the Materials Project in space group P2_1/m."]}, "run_times": {"this_property": ["r²SCAN DFPT Γ-point phonons, permittivity and Born charges with their ground state (56 atoms, 18 k-points, further k-points of its own for the field's response): 2.3 min on 16 vCPUs (AMD EPYC).", "r²SCAN DFPT Raman tensors and χ⁽²⁾ with their ground state (56 atoms, 2×2×2 k-mesh, 3×3×3 k-mesh for the density and further k-points of its own for the field's response): 2.5 min on 16 vCPUs (AMD EPYC).", "Together these used 77 vCPU-minutes."]}}